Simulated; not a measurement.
{"formula": "Zr3Sn", "space_group": "Pmmn", "property": "electric field gradients and quadrupole couplings", "method": {"name": "r²SCAN", "program": "dft", "known_error": "In our tests on 74 crystals, 83 quadrupole couplings of various elements lay typically 10% from the measured ones, and within 25% four times in five, though small ones can be far off."}, "notes": ["The gradients are for atoms at rest. Vzz is the tensor's principal value of largest size. A coupling is the size of eQVzz/h, for the isotope's tabulated quadrupole moment Q (Stone, IAEA, INDC(NDS)-0833, 2021). A site's number counts its element's sites in the structure's order.", "Spin–orbit coupling is left out, which can move the gradients at and beside Sn. In our tests it moved some heavy elements' by next to nothing, and Bi's in Bi₂Se₃ by over half."], "caution": "Some of these results are doubtful; see the notes after them.", "structure": {"origin_choice": 2, "cell": {"a": 5.14, "b": 6.106, "c": 5.715}, "sites": [["Zr", "2a", 0.25, 0.25, 0.1341], ["Zr", "4e", 0.25, 0.0008, 0.6478], ["Sn", "2b", 0.25, 0.75, 0.1643]], "relaxed_in": "r²SCAN", "starting_structure": "a calculated one from the Alexandria database"}, "values": {"sites": {"Zr1": {"Vzz_1e21_V_per_m2": -9.25, "asymmetry": 0.27, "Vzz_axis": "along c", "isotope": "91Zr", "quadrupole_coupling_size_MHz": 39.3, "highest_NQR_line_MHz": 11.6}, "Zr2": {"Vzz_1e21_V_per_m2": 1.82, "asymmetry": 0.88, "Vzz_axis": "at 49° to its shortest bond (to Zr)", "isotope": "91Zr", "quadrupole_coupling_size_MHz": 7.74, "highest_NQR_line_MHz": 2.09}, "Sn": {"Vzz_1e21_V_per_m2": 3.96, "asymmetry": 0.98}}}, "ground_state": {"method": "r²SCAN", "program": "dft", "energy_above_hull_meV_per_atom": 46, "magnetic_order": "none"}, "notes_on_the_results": {"notes": ["At Sn, a coarser mesh of k-points may change the gradient by up to a quarter, or by 0.04 × 10²¹ V/m² where it is small.", "Where the asymmetry is near 1, Vzz's sign and axis say little.", "The remaining notes are on the crystal's structure and ground state.", "Another structure of this formula, one from the Materials Project in space group Pm-3n, lies 21 meV per atom below the crystal."]}, "run_times": {"this_property": ["r²SCAN single point with electric field gradients, 2 runs (8 atoms): 12 s (1,008 k-points) and 20 s (2,200 k-points) on 16 vCPUs (Intel Xeon)."]}}